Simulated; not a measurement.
{"formula": "Sr8Mn2FeN8", "space_group": "C2/m", "property": "magnetic ground state among collinear orders", "method": {"name": "r²SCAN", "program": "dft", "known_error": "On metals of V to Ni other than oxides and halides in our tests, it told rightly whether a magnet has a net moment or is an antiferromagnet in 82 of 96, made strong magnets' net moments 14% too large on average, and gave moments to 13 of 22 that have no magnetic order. Its competing phases and elements may have used one too. Put on one zero, their energies agreed within 0.13 meV per atom in nine of ten, but about one magnetic run in fifty ended in another state."}, "notes": ["The moments are spins alone, and a site's is that within a sphere whose radius is about 0.4 of its atom's shortest bond.", "A label such as N1 counts that element's sites, in the structure's order.", "The polarisation is averaged over about 0.1 eV.", "r²SCAN can give a metal moments that are too large, or that the real one lacks, and can choose the wrong order."], "caution": "Some of these results are doubtful; see the notes after them.", "values": {"magnetic_order": "ferrimagnetic", "kind_of_order_is_decided_in_this_method": false, "net_moment_μB_per_formula_unit": 0.0, "site_moments_μB": {"Mn": 1.21, "Fe": -2.5, "N1": -0.12, "N3": -0.06, "N4": 0.03}, "spin_polarisation_at_fermi_level_percent": 100, "whole_band_gap_of_the_insulating_spin_eV": 0.68, "list_of_orders": [{"order": "spins opposed in half of the Mn–Mn pairs at 5.12 Å, all of the Fe–Mn pairs at 5.35 Å and all at 5.65 Å", "energy_meV_per_magnetic_atom": -4.7}, {"order": "the ground state's order (spins opposed in none of the Mn–Mn pairs at 5.12 Å, all of the Fe–Mn pairs at 5.35 Å and all at 5.65 Å)", "energy_meV_per_magnetic_atom": -4.6}, {"order": "spins opposed in half of the Mn–Mn pairs at 5.12 Å, all of the Fe–Mn pairs at 5.35 Å and none at 5.65 Å", "energy_meV_per_magnetic_atom": -4.2}, {"order": "spins opposed in all of the Mn–Mn pairs at 5.12 Å, all of the Fe–Mn pairs at 5.35 Å and none at 5.65 Å", "energy_meV_per_magnetic_atom": -3.2}, {"order": "parallel spins", "energy_meV_per_magnetic_atom": 0}]}, "structure": {"cell": {"a": 18.745, "b": 5.308, "c": 7.527, "beta": 106.21}, "sites": [["Sr", "4i", 0.0964, 0, 0.4667], ["Sr", "4i", 0.1667, 0, 0.9667], ["Sr", "4i", 0.3008, 0, 0.6929], ["Sr", "4i", 0.472, 0, 0.2446], ["Mn", "4i", 0.3122, 0, 0.2929], ["Fe", "2a", 0, 0, 0], ["N", "4i", 0.0251, 0, 0.7825], ["N", "4i", 0.2247, 0, 0.3289], ["N", "4i", 0.3225, 0, 0.075], ["N", "4i", 0.3923, 0, 0.4864]], "relaxed_in": "r²SCAN", "starting_structure": "a calculated one from the Materials Project"}, "ground_state": {"method": "r²SCAN", "program": "dft", "energy_above_hull_meV_per_atom": 0}, "notes_on_the_results": {"notes": ["By their coarse meshes of k-points, the list's energies can be several meV off.", "The magnetic order is undecided, since the lowest states are too close to rank with confidence. One of them has a net moment of 3.0 μB per formula unit, and the values are for another. Spins are parallel out to 5.31 Å, and opposed in all of the Fe–Mn pairs at 5.35 Å and in all at 5.65 Å.", "This is the lowest state found from 21 collinear starts. The list's distances and energies, per Mn or Fe atom, are from rougher runs with fewer k-points, on the structure relaxed from parallel spins. With the full k-points, and relaxed only where that promised a gain, this state lies 4.6 meV per Mn or Fe atom below parallel spins. Relaxing this order promised next to no gain, so its structure is the one to which the parallel start relaxed. The order that is lowest in the list ends 0.2 meV per Mn or Fe atom above this one. The list leaves out further states, from −1.9 up.", "It is a half-metal, with its gap in the spin of the negative moments.", "Without a U, r²SCAN may turn an insulating nitride with moments into a metal: in our tests HSE06 opened a gap of over 0.3 eV in 12 of 40 such metals."]}}